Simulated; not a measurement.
{"formula": "La2Ru3Si", "space_group": "R-3m", "property": "Mössbauer parameters", "of": {"nucleus": "99Ru"}, "method": {"name": "r²SCAN", "program": "dft", "known_error": "In our tests its isomer shifts missed 11 measured ones by 0.06 mm/s on average, of a range of 1.9."}, "notes": ["The parameters are for atoms at rest. Velocities are for the γ ray of 89.4 keV. The coupling is eQVzz, for the excited level's tabulated quadrupole moment Q of +231 mb (Stone, IAEA, INDC(NDS)-0833, 2021).", "The isomer shift is against Ru metal, from the density at the nucleus by a straight line that is fitted to the measured shifts of 11 sites. Four of those are complex ions, which we calculated in salts of our own choice. We haven't compared this nucleus's calculated couplings with measured ones."], "values": {"sites": {"Ru": {"isomer_shift_mm_per_s": -0.21, "quadrupole_coupling_mm_per_s": -0.81, "Vzz_1e21_V_per_m2": -10.4, "asymmetry": 0.77, "Vzz_axis": "at 15° to its shortest bond (to Si)"}}}, "structure": {"cell": {"a": 5.706, "c": 11.772}, "sites": [["La", "6c", 0, 0, 0.3666], ["Ru", "9d", 0.5, 0, 0.5], ["Si", "3a", 0, 0, 0]], "relaxed_in": "r²SCAN", "starting_structure": "a calculated one from the Alexandria database"}, "ground_state": {"method": "r²SCAN", "program": "dft", "energy_above_hull_meV_per_atom": 76, "magnetic_order": "none"}, "notes_on_the_results": {"notes": ["By Löwdin's projections, Ru's d orbitals hold 7.46 electrons, and dxy + dx²−y² − (dxz + dyz)/2 − dz² is +0.19, with z along the axis of Vzz. These counts move charge from anions to cations, so they compare only between sites with like neighbours, and to about 0.03 electron. A positive imbalance makes Vzz more positive, but uneven p orbitals, which aren't counted, often outweigh it."]}, "run_times": {"this_property": ["r²SCAN single point with electric field gradients (6 atoms, 16×16×16 k-mesh): 14 s on 16 vCPUs (AMD EPYC).", "r²SCAN single point with electric field gradients (6 atoms, 13×13×13 k-mesh): 30 s on 4 vCPUs (AMD EPYC).", "r²SCAN single point (6 atoms, 10×10×10 k-mesh): 17 s on 4 vCPUs (AMD EPYC).", "Together these used 6.9 vCPU-minutes."]}}